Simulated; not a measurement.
{"formula": "AcAlPuO6", "space_group": "P312", "property": "orbital make-up of the electronic states", "method": {"name": "r²SCAN+U (U = 1 eV on Pu), with Löwdin's projections of the states", "program": "dft", "known_error": "We haven't tested it with a U on an f shell, and without a U another choice of orbitals often changes a share by 10 to 60% of itself, and typically moves a centre by 0.1 eV, or by 0.3 for an early metal's d and 0.7 for a metal's p."}, "notes": ["The DFT code projects the states on free atoms' orbitals, made orthogonal by Löwdin's method, and our own script averages over energy, so counts and shares are approximate.", "A shell's centre is the mean energy of the middle 80% of its filled states, over all its element's atoms, and its marks are the means around their 10% and 90% points. Its count includes its share of the bonds, so a formally empty shell has one too.", "What a shell has below the lowest energy that is counted, as in the 2s bands of N, O and F, is left out, so its count can be short.", "Energies are from the valence-band top, and states are counted down to −12 eV. A shell may have gaps between its marks, so its centre is a mean and needn't be a level. Weight in a distant band can pull a mark far out, and the centre too.", "The U lowers the filled states of the shell that it acts on and raises the empty ones, so these figures depend on its size.", "In reality the 5f states of Pu are much changed by spin–orbit coupling and by correlation, which are left out, so their figures are only a rough guide.", "The shares of the highest filled and the lowest empty state are means over any states that are degenerate with them. Those within 0.3 eV can differ, since a flatter band nearby can outweigh that state.", "The rest of the states lies in shells that aren't named, such as most elements' outer s, or in no orbital, as between the atoms. Most metals' empty p shells aren't projected on, so their neighbours' counts and shares take in part of that weight.", "The d shells of Ac and Pu are wide enough to take in part of the neighbours' states, so their weight in the filled states can be too high.", "The f shell of Ac is empty in the free atom, so its count is mixed in from other states, and its weight in the filled states depends much on the projection.", "The remaining notes are on the crystal's structure and ground state.", "With spin–orbit coupling a gap in r²SCAN+U is usually too narrow, so it needn't be nearer the real one than the gap without.", "r²SCAN+U can choose the wrong magnetic order, or give one to a crystal that really has none."], "caution": "The crystal's structure or ground state is in some doubt; see the notes after the results.", "structure": {"cell": {"a": 5.265, "c": 5.426}, "sites": [["Al", "1a", 0, 0, 0], ["Ac", "1d", "1/3", "2/3", 0.5], ["Pu", "1e", "2/3", "1/3", 0], ["O", "6l", 0.3143, 0.0288, 0.2032]], "relaxed_in": "r²SCAN+U (U = 1 eV on Pu)", "starting_structure": "a calculated one from the Alexandria database"}, "values": {"filled_shells": {"Al 3p": {"electrons_per_atom": 0.6, "centre_eV": -4.09, "lower_mark_eV": -4.7, "upper_mark_eV": -2.3}, "Ac 6d": {"electrons_per_atom": 0.9, "centre_eV": -3.11, "lower_mark_eV": -4.8, "upper_mark_eV": -1.4}, "Ac 5f": {"electrons_per_atom": 0.4, "centre_eV": -2.41, "lower_mark_eV": -4.3, "upper_mark_eV": -1.0}, "Pu 6d": {"electrons_per_atom": 1.5, "centre_eV": -3.83, "lower_mark_eV": -5.2, "upper_mark_eV": -2.2}, "Pu 5f": {"electrons_per_atom": 4.7, "centre_eV": -1.96, "lower_mark_eV": -3.6, "upper_mark_eV": -0.3}, "O 2p": {"electrons_per_atom": 4.7, "centre_eV": -2.66, "lower_mark_eV": -4.7, "upper_mark_eV": -1.1}}, "shares_within_0.3_eV_of_the_valence_band_top_percent": {"Pu 5f": 59, "O 2p": 34, "Ac 6d": 1, "Ac 5f": 1, "Al 3p": 1, "the rest": 4}, "shares_within_0.3_eV_of_the_conduction_band_bottom_percent": {"Pu 5f": 79, "O 2p": 17, "Ac 6d": 1, "the rest": 3}, "shares_of_the_highest_filled_state_percent": {"Pu 5f": 54, "O 2p": 38, "Pu 6d": 1, "Ac 5f": 1, "the rest": 6}, "shares_of_the_lowest_empty_state_percent": {"Pu 5f": 81, "O 2p": 14, "Ac 5f": 1, "the rest": 4}, "other_spins_edge_below_the_valence_band_top_eV": 0.54, "other_spins_edge_above_the_conduction_band_bottom_eV": 0.74, "top_and_bottom_have_opposite_spins": false}, "ground_state": {"method": "r²SCAN+U", "program": "dft", "energy_above_hull_meV_per_atom": 124, "magnetic_order": "ferromagnetic", "kind_of_order_is_decided_in_this_method": false}, "notes_on_the_results": {"notes": ["The remaining notes are on the crystal's structure and ground state.", "The ground state's moments on plutonium are the spins alone, without the orbital moments that spin–orbit coupling brings. The real moments on plutonium, and their order, may be quite different, or they may vanish.", "The magnetic order is undecided, since the lowest states are too close to rank with confidence.", "The gap depends on the order: in r²SCAN+U and on the same k-points, another state, with opposed spins and no net moment, has a gap that is 0.10 eV wider.", "The electrons with a U may settle in several states, and this is the lowest that a search found in this cell."]}, "run_times": {"this_property": ["r²SCAN+U single point with density of states (9 atoms, 180 k-points, 1,440-point k-mesh for the density of states, spin-polarised): 52 s on 16 vCPUs (Intel Xeon)."]}}